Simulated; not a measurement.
{"formula": "NaBaIF2", "space_group": "P4mm", "property": "effective masses", "method": {"name": "r²SCAN+rVV10 without spin–orbit coupling or phonons, as the bare bands' conductivity masses, averaged over each edge's carriers at 300 K", "program": "The DFT code and BoltzTraP2 26.3.1", "known_error": "In our tests against HSE06 with spin–orbit coupling, r²SCAN's mean masses were 8% off for the electrons of 12 semiconductors and 13% off for the holes of nine, which were mostly too light."}, "notes": ["A carrier's mass is the harmonic mean over directions.", "The distance to the next band is the least at one k-point, among the states within 0.1 eV of the edge.", "Spin–orbit coupling on its heavy atoms can change the masses markedly.", "Spin–orbit coupling splits a degenerate valence top, and can make the holes' density-of-states mass lighter.", "Values are capped at 50 mₑ. A heavier mass is only rough, and the interpolation's noise can make it far too light.", "The remaining notes are on the crystal's structure and ground state.", "The gap of a halide in r²SCAN+rVV10 is typically 25 to 35% too narrow, by our tests.", "With spin–orbit coupling a gap in r²SCAN+rVV10 is usually too narrow, so it needn't be nearer the real one than the gap without."], "values": {"electron_mass_mₑ": 0.44, "electron_density_of_states_mass_mₑ": 0.43, "effective_density_of_conduction_states_at_300_K_per_cm3": 7.2e+18, "conduction_bottom_at": "Γ", "distance_to_the_next_conduction_band_eV": 0.77, "hole_mass_mₑ": 1.6, "hole_masses_by_direction_mₑ": {"in the ab plane": 1.1, "along c": "over 50"}, "hole_density_of_states_mass_mₑ": 14, "effective_density_of_valence_states_at_300_K_per_cm3": 1.3e+21, "valence_top_at": "Z", "distance_to_the_next_valence_band_eV": 0.0}, "structure": {"cell": {"a": 4.415, "c": 6.934}, "sites": [["Na", "1a", 0, 0, 0], ["Ba", "1b", 0.5, 0.5, 0.2897], ["I", "1a", 0, 0, 0.5547], ["F", "2c", 0.5, 0, 0.1023]], "relaxed_in": "r²SCAN+rVV10", "starting_structure": "a calculated one from the Alexandria database"}, "ground_state": {"method": "r²SCAN+rVV10", "program": "dft", "energy_above_hull_meV_per_atom": 69, "magnetic_order": "none"}, "notes_on_the_results": {"notes": ["The valence band comes within 0.02 eV of its top at Γ too.", "Holes, whose edge lies at Z: 1.07 mₑ in the ab plane and 650 along c, with a harmonic mean of 1.60. Their band comes within 0.02 eV of that edge at Γ, where the gap counts as direct. Their density-of-states mass, with all bands and valleys, is 13.7 mₑ. Two bands meet at the edge, to within 5 meV."]}, "run_times": {"this_property": ["r²SCAN+rVV10 single point with band energies, 3 runs (5 atoms, 64 k-points): from 7 s (bands at 1 k-point) to 22 s (bands at 190 k-points) on 4 vCPUs (Intel Xeon), summing to 47 s.", "r²SCAN+rVV10 single point with band energies, 4 runs (5 atoms, 64 k-points): from 8 s (bands at 259 k-points) to 15 s (bands at 247 k-points) on 16 vCPUs (Intel Xeon), summing to 42 s.", "BoltzTraP2, band interpolation and Boltzmann transport (5 atoms, 3 bands, 714 irreducible k-points): 32 s on 4 vCPUs (AMD EPYC).", "Together these used 16 vCPU-minutes."]}}